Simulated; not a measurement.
{"formula": "Y3Ga4Ge2", "space_group": "C2/m", "property": "orbital make-up of the electronic states", "method": {"name": "r²SCAN, with Löwdin's projections of the states", "program": "our DFT code", "known_error": "In our tests on 61 crystals, our DFT code and VASP agreed within 0.05 eV on a centre and 1 point on a share nine times in ten, but another choice of orbitals often changes a share by 10 to 60% of itself, and typically moves a centre by 0.1 eV, or by 0.3 for an early metal's d and 0.7 for a metal's p."}, "notes": ["Our DFT code projects the states on free atoms' orbitals, made orthogonal by Löwdin's method, and our own script averages over energy, so counts and shares are approximate.", "A shell's centre is the mean energy of the middle 80% of its filled states, over all its element's atoms, and its marks are the means around their 10% and 90% points. Its count includes its share of the bonds, so a formally empty shell has one too.", "Energies are from the Fermi level, and states are counted down to −17 eV. A shell may have gaps between its marks, so its centre is a mean and needn't be a level. Weight in a distant band can pull a mark far out, and the centre too.", "Densities of states are of both spins, and are converged to about 5%, except beside narrow peaks and in dips. Those at the Fermi level are averaged over about 0.1 eV, so beside a steep edge they take in its tail.", "The rest of the states lies in shells that aren't named, such as most elements' outer s, or in no orbital, as between the atoms. Most metals' empty p shells aren't projected on, so their neighbours' counts and shares take in part of that weight.", "The d shell of Y is wide enough to take in part of the neighbours' states, so its weight in the filled states and at the Fermi level can be too high."], "structure": {"cell": {"a": 11.056, "b": 4.132, "c": 8.299, "beta": 99.7}, "sites": [["Y", "2a", 0, 0, 0], ["Y", "4i", 0.333, 0, 0.3325], ["Ga", "4i", 0.0298, 0, 0.3659], ["Ga", "4i", 0.2965, 0, 0.9662], ["Ge", "4i", 0.3687, 0, 0.7023]], "relaxed_in": "r²SCAN", "starting_structure": "a calculated one from the Alexandria database"}, "values": {"filled_shells": {"Y 4d": {"electrons_per_atom": 2.1, "centre_eV": -2.34, "lower_mark_eV": -7.6, "upper_mark_eV": -0.4}, "Ga 4s": {"electrons_per_atom": 1.0, "centre_eV": -7.43, "lower_mark_eV": -10.7, "upper_mark_eV": -3.4}, "Ga 4p": {"electrons_per_atom": 2.3, "centre_eV": -3.42, "lower_mark_eV": -8.7, "upper_mark_eV": -1.0}, "Ge 4s": {"electrons_per_atom": 1.2, "centre_eV": -9.51, "lower_mark_eV": -11.1, "upper_mark_eV": -5.1}, "Ge 4p": {"electrons_per_atom": 2.9, "centre_eV": -3.53, "lower_mark_eV": -7.3, "upper_mark_eV": -1.5}}, "states_at_the_fermi_level_per_eV_per_atom": 0.26, "mean_states_per_eV_per_atom_in_ranges_from_the_fermi_level": {"−1.5 to 0 eV": 0.35, "−0.3 to 0 eV": 0.31, "0 to 0.3 eV": 0.23, "0 to 1.5 eV": 0.33}, "shares_at_the_fermi_level_percent": {"Y 4d": 62, "Ga 4p": 23, "Ge 4p": 8, "Ga 4s": 2, "Ge 4s": 1, "the rest": 3}, "states_at_the_fermi_level_per_eV_per_atom_of_its_element": {"Y 4d": 0.49, "Ga 4s": 0.013, "Ga 4p": 0.14, "Ge 4s": 0.009, "Ge 4p": 0.1}}, "ground_state": {"method": "r²SCAN", "program": "our DFT code", "energy_above_hull_meV_per_atom": 1, "magnetic_order": "none"}, "notes_on_the_results": {"notes": ["Within 1.5 eV of the Fermi level the density of states, per eV and atom and averaged over about 0.1 eV, is highest (0.59) at the upper end of that range. Within 1.5 eV of the Fermi level it is lowest (0.13) at +0.55 eV."]}, "run_times": {"this_property": ["Our DFT code, r²SCAN single point with density of states (9 atoms, 405 k-points, 2,312-point k-mesh for the density of states): 46 s on 16 vCPUs (AMD EPYC)."]}}